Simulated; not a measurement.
{"formula": "ZnFeSnO4", "space_group": "P4_122", "property": "band gap", "method": {"name": "HSE06, without phonons or spin–orbit coupling, but for the values that name the coupling", "program": "dft", "known_error": "In our tests on 44 magnetic insulators of 3d metals, HSE06 missed the measured gap, mostly an edge of absorption, by 0.7 eV on average, and was usually too wide."}, "notes": ["Whether the gap is direct is judged in the zone of the magnetic cell, which is twice as large as the crystal's primitive cell and folds its bands.", "That is with the moments along c, and is only an estimate, since a magnet's band edges may be other states in the two methods.", "The remaining notes are on the crystal's structure and ground state.", "r²SCAN+U can choose the wrong magnetic order, or give one to a crystal that really has none."], "caution": "The crystal's structure or ground state is in some doubt; see the notes after the results.", "values": {"band_gap_eV": 1.13, "gap_type": "direct", "least_direct_gap_eV": 1.13, "band_gap_with_spin_orbit_eV": 1.13, "sizes_of_the_largest_moments_within_atomic_spheres_μB": {"Fe": 3.46}}, "structure": {"cell": {"a": 6.199, "c": 8.56}, "sites": [["Zn", "4c", 0.256, 0.256, 0.375], ["Fe", "4a", 0, 0.2301, 0], ["Sn", "4b", 0.5, 0.234, 0], ["O", "8d", 0.0082, 0.2598, 0.7544], ["O", "8d", 0.2605, 0.4761, 0.9912]], "relaxed_in": "r²SCAN+U (U = 2.5 eV on Fe)", "starting_structure": "a calculated one from the Open Quantum Materials Database"}, "ground_state": {"method": "r²SCAN+U", "program": "dft", "energy_above_hull_meV_per_atom": 0, "band_gap_eV": 0.65, "band_gap_with_spin_orbit_eV": 0.65, "magnetic_order": "antiferromagnetic"}, "notes_on_the_results": {"notes": ["Spin–orbit coupling doesn't change the gap in r²SCAN+U on this structure, and so is taken not to change HSE06's.", "The remaining notes are on the crystal's structure and ground state.", "The lowest calculated mixture of competing phases rests on the fitted energy of Fe, with which that metal's compounds are usually off by 0.1 eV for each of its atoms, and seldom by over 0.3. Alloys and other metal-rich compounds of Fe are left out in r²SCAN+U, and one of them might lower the mixture."]}, "run_times": {"this_property": ["HSE06 single point with band energies, 2 runs (56 atoms, 8 k-points, bands at 3 k-points, spin-polarised): 2.1 min each on 32 vCPUs (AMD EPYC).", "PBEsol+U single point, 2 runs (56 atoms, 4 k-points, spin-polarised): 19 to 21 s each on 4 vCPUs (AMD EPYC).", "PBEsol+U search for the lowest filling of the orbitals (56 atoms, 4 k-points, spin-polarised, light settings): 55 s on 16 vCPUs (AMD EPYC).", "Together these used 2.5 vCPU-hours."]}}